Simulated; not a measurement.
{"formula": "C12H16N4O6S", "space_group": "P2_1", "property": "effective masses", "method": {"name": "r²SCAN+rVV10 without spin–orbit coupling or phonons, as the bare bands' conductivity masses, averaged over each edge's carriers at 300 K", "program": "The DFT code and BoltzTraP2 26.3.1"}, "notes": ["A carrier's mass is the harmonic mean over directions.", "The distance to the next band is the least at one k-point, among the states within 0.1 eV of the edge.", "Values are capped at 50 mₑ. A heavier mass is only rough, and the interpolation's noise can make it far too light.", "Coordinates of k are in the reciprocal axes of the conventional cell.", "The remaining notes are on the crystal's structure and ground state.", "In a crystal of molecules, the gap in r²SCAN+rVV10 was typically 35 to 45% narrower than by G₀W₀ in our tests."], "structure": {"cell": {"a": 4.865, "b": 21.516, "c": 6.654, "beta": 103.14}, "sites": [["C", "2a", 0.0121, 0, 0.3436], ["C", "2a", 0.0118, 0.2262, 0.1189], ["C", "2a", 0.0171, 0.5673, 0.7355], ["C", "2a", 0.0638, 0.3352, 0.0642], ["C", "2a", 0.0649, 0.7544, 0.6916], ["C", "2a", 0.2669, 0.3738, 0.8265], ["C", "2a", 0.2548, 0.5625, 0.122], ["C", "2a", 0.2911, 0.2619, 0.8708], ["C", "2a", 0.298, 0.4818, 0.6818], ["C", "2a", 0.2913, 0.5659, 0.9028], ["C", "2a", 0.3617, 0.3164, 0.7729], ["C", "2a", 0.495, 0.3825, 0.5788], ["H", "2a", 0.1111, 0.2512, 0.4422], ["H", "2a", 0.1495, 0.1263, 0.476], ["H", "2a", 0.0776, 0.0054, 0.6465], ["H", "2a", 0.1029, 0.9724, 0.2369], ["H", "2a", 0.142, 0.4733, 0.0996], ["H", "2a", 0.1632, 0.0802, 0.2009], ["H", "2a", 0.1672, 0.1895, 0.1629], ["H", "2a", 0.1731, 0.7083, 0.9914], ["H", "2a", 0.1512, 0.6048, 0.1586], ["H", "2a", 0.2528, 0.7337, 0.6569], ["H", "2a", 0.3785, 0.4977, 0.5492], ["H", "2a", 0.4197, 0.6069, 0.8873], ["H", "2a", 0.3537, 0.6408, 0.5122], ["H", "2a", 0.4627, 0.5589, 0.2276], ["H", "2a", 0.4132, 0.9064, 0.5328], ["H", "2a", 0.4814, 0.1817, 0.6214], ["O", "2a", 0.0411, 0.6087, 0.5745], ["O", "2a", 0.0783, 0.5121, 0.1503], ["O", "2a", 0.1797, 0.9919, 0.5421], ["O", "2a", 0.3457, 0.207, 0.8395], ["O", "2a", 0.4417, 0.5103, 0.8672], ["O", "2a", 0.4669, 0.161, 0.4885], ["N", "2a", 0.1275, 0.386, 0.9756], ["N", "2a", 0.1356, 0.2762, 0.0184], ["N", "2a", 0.3522, 0.4159, 0.6987], ["N", "2a", 0.507, 0.3228, 0.619], ["S", "2a", 0.1343, 0.8364, 0.7494]], "relaxed_in": "r²SCAN+rVV10", "starting_structure": "a measured one from the Crystallography Open Database"}, "values": {"electron_mass_mₑ": 4.0, "electron_masses_by_direction_mₑ": {"at 5° from [10−1]": 1.4, "at 14° from [101]": 25, "along b": "over 50"}, "electron_density_of_states_mass_mₑ": 8.3, "effective_density_of_conduction_states_at_300_K_per_cm3": 6e+20, "conduction_bottom_at": "zone-boundary point k = (0.5, 0, −0.5)", "distance_to_the_next_conduction_band_eV": 0.0, "hole_mass_mₑ": 3.6, "hole_masses_by_direction_mₑ": {"at 3° from [10−1]": 1.4, "at 15° from [101]": 9.1, "along b": "over 50"}, "hole_density_of_states_mass_mₑ": 8.0, "effective_density_of_valence_states_at_300_K_per_cm3": 5.7e+20, "valence_top_at": "near k = (0.22, 0.06, 0.24)", "distance_to_the_next_valence_band_eV": 0.0}, "ground_state": {"method": "r²SCAN+rVV10", "program": "dft", "energy_above_hull_meV_per_atom": 217, "magnetic_order": "none"}, "notes_on_the_results": {"notes": ["Electrons, whose edge lies at the zone-boundary point k = (0.5, 0, −0.5): 1.41 mₑ at 5° from [10−1], 25.2 at 14° from [101] and 180 along b, with a harmonic mean of 3.98. Their density-of-states mass, with all bands and valleys, is 8.31 mₑ. At the edge's own wavevector, the next band lies 0.01 eV higher. Among the states within 0.1 eV of the edge, that vertical distance falls to zero.", "Holes, whose edge lies at a point near k = (0.22, 0.06, 0.24): 1.40 mₑ at 3° from [10−1], 9.14 at 15° from [101] and 840 along b, with a harmonic mean of 3.64. Their density-of-states mass, with all bands and valleys, is 7.99 mₑ. Two bands meet at the edge, to within 5 meV.", "The remaining notes are on the crystal's structure and ground state.", "Its volume ends 7% smaller than in the measured structure from which it began. The calculation leaves out thermal and zero-point expansion."], "on_the_method": {"known_error": "We have no test on crystals of molecules or on bands as narrow as its electrons' and holes', whose masses depend strongly on the functional, and whose real carriers often hop as small polarons."}}, "run_times": {"this_property": ["r²SCAN+rVV10 single point with band energies, 6 runs (78 atoms, 20 k-points): from 17 s (bands at 1 k-point) to 3.2 min (bands at 320 k-points) on 16 vCPUs (AMD EPYC), summing to 10 min.", "BoltzTraP2, band interpolation and Boltzmann transport (78 atoms, 6 bands, 499 irreducible k-points): 4 s on 4 vCPUs (AMD EPYC).", "Together these used 2.7 vCPU-hours."]}}